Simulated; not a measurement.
{"material": "amorphous SiO₂/largely crystalline HfO₂ with an oxide layer of 75% Nb and 25% Y", "family": "dipole layers between amorphous silica and largely crystalline hafnia", "design": {"dopant": "Y", "codopant": "Nb", "share": 75}, "added_cations_1e14_per_cm2": {"Nb": 5.44, "Y": 1.81}, "method": "Learned potentials made this structure. NEP89 quenched the two films, and PET-MAD relaxed them, and then, with every mass set to 25 u, melted the middle of the stack at 5000 K, held it at 3200 K for 4.5 ps, cooled it to 1400 K in 9 ps and then to 100 K, and relaxed it. r²SCAN at 500 eV (PAW, Γ point, dipole correction) then relaxed it for up to 12 steps, towards 0.12 eV/Å. Atoms tagged 0 stayed where the potentials put them, and those tagged 2 moved as one body. The undoped stacks' and crystalline oxides' values were calculated beforehand in the DFT code, with the same PAW files. A threshold shift is the vacuum step of a blank, which is the same stack with a layer of HfO₂, less this stack's.", "check_against_measurements": "This method missed its check: for six elements, differences between mean shifts were 0.32 V off, where 0.25 was allowed and predicting no change gives 0.44. That supports a large change's direction, and not its size. The other quantities are unchecked. No measured shift was compared for Nb. Measured with Y alone, in other stacks: −0.14 V for 0.1 nm of its oxide, and −0.22 V for 0.7 nm (Zheng et al., IEEE Transactions on Electron Devices, 2022).", "limits": "There is no silicon channel, gate metal or fixed charge, and the layer was put at the interface by hand. The potentials have no explicit long-range electrostatics. PET-MAD's energies favour large dipoles more than r²SCAN's do, so it probably exaggerates differences between layers. The slab's free faces can set its gap. The melt's height is fixed by an assumed volume for each oxide, which the added thickness mostly repeats.", "note": "This is one small glass. Its step scatters from glass to glass by 0.6 to 1.2 V, depending on the layer, so only the mean of many is a prediction. A state's shares are as the DFT code divides it among the atoms, and another division would give other shares.", "zero_of_the_shifts": "The blank only adds HfO₂ to HfO₂, which should shift nothing, yet its vacuum step lies 0.26 ± 0.05 V from that of the stack with no layer, for an unknown cause. So the zero of these shifts is unsure by about that much, and those from the blank were mostly more negative than the measured ones. This layer's mean shift is negative from the blank and positive from the stack with no layer, so the calculation doesn't show which way it moves a threshold.", "threshold_shift_of_all_cells_V": {"mean": -0.268, "standard_error": 0.062, "cells": 126, "mean_from_the_stack_with_no_layer": 0.007}, "r2SCAN": {"vacuum_step_hafnia_less_silica_eV": -1.726, "slab_gap_eV": 2.769, "highest_filled_state_shares": {"Si": 0.0, "O": 0.93, "Hf": 0.06, "Y": 0.0, "Nb": 0.0}, "lowest_empty_state_shares": {"Si": 0.0, "O": 0.32, "Hf": 0.06, "Y": 0.0, "Nb": 0.62}, "threshold_shift_V": 0.308, "largest_force_left_eV_per_angstrom": 0.068, "dopants": {"Nb": {"effective_coordination_number": 4.76, "oxygen_bond_angstrom": 1.944, "share_of_its_oxygens_on_Si": 0.07, "share_of_its_oxygens_on_Hf": 0.86}, "Y": {"effective_coordination_number": 4.12, "oxygen_bond_angstrom": 2.206, "share_of_its_oxygens_on_Si": 0.38, "share_of_its_oxygens_on_Hf": 0.38}}, "Si_O_Si_bridges": 47, "oxygens_on_one_Si": 3, "O_O_bonds": 0}, "structure_from_the_learned_potentials": {"cell_angstrom": [10.5, 10.5, 30.0], "elements": "Si O O Si Si Si Si O O Si Si O Si O O O O O O Si O O Si O O O O Si O Si O Si O O O O O O Si O O O Si O Si O Si Si O Si O Si Si O O Si O O O O O O O Si O Si O O O O O O O O O Hf Hf Hf O O O Hf O Hf O Hf O Hf Hf Hf O O O Hf O O Hf Hf O O Hf Hf O O O Hf O O Hf O O Hf O O O O O Hf Hf O O Hf O O Hf O O Hf Hf O O O O O O O O O O O Hf O O O O O Y O O O O O O O Y O Nb O O Nb Nb O Nb Nb Nb O O O O O", "tags": "00011000001101010111011001100101111101110100111110001101111001001010101012121222221222212211211211212121112211121121212211221222211121121121112211111111111111111111111111", "positions_angstrom": [[0.76, 0.581, 6.067], [4.452, 4.374, 8.233], [8.65, 3.185, 6.956], [4.012, 3.328, 12.106], [8.774, 4.219, 10.55], [4.683, 7.5, 6.766], [5.706, 1.906, 6.16], [0.191, 9.733, 6.774], [2.17, 0.05, 5.415], [8.631, 1.666, 6.367], [6.434, 6.64, 10.843], [4.885, 6.5, 10.229], [9.533, 9.768, 7.916], [9.161, 5.1, 13.675], [4.379, 6.017, 6.154], [10.092, 4.29, 11.49], [1.183, 1.844, 6.992], [1.821, 0.148, 11.05], [5.878, 6.14, 12.489], [8.363, 1.5, 11.736], [5.341, 3.475, 5.895], [5.748, 10.118, 9.468], [5.733, 4.602, 13.004], [3.704, 10.429, 7.67], [3.813, 7.754, 8.122], [4.512, 10.118, 11.761], [7.578, 5.267, 10.964], [9.352, 4.511, 7.56], [2.787, 3.875, 6.256], [0.111, 4.856, 12.893], [4.206, 8.718, 5.776], [8.32, 3.737, 14.037], [10.287, 9.925, 9.366], [9.733, 5.518, 16.795], [8.482, 2.346, 13.176], [7.112, 0.431, 11.641], [7.197, 1.58, 5.617], [6.365, 8.315, 11.505], [3.182, 4.359, 9.284], [5.655, 3.386, 11.884], [8.646, 0.603, 7.609], [3.336, 1.894, 12.371], [1.56, 3.396, 7.204], [2.054, 3.38, 8.749], [3.508, 7.037, 9.556], [0.726, 3.608, 13.76], [1.59, 7.655, 11.986], [3.321, 0.678, 11.289], [2.581, 7.763, 10.676], [7.62, 7.162, 7.915], [9.89, 1.242, 5.374], [4.726, 0.668, 8.7], [6.01, 9.858, 11.058], [1.225, 0.584, 14.281], [8.622, 8.436, 7.912], [0.279, 10.092, 10.901], [7.193, 7.079, 9.446], [3.871, 1.338, 9.894], [3.358, 4.044, 10.842], [9.582, 4.357, 9.156], [0.354, 4.46, 6.925], [0.309, 8.627, 11.637], [4.675, 0.869, 5.44], [4.265, 4.461, 6.609], [9.736, 0.624, 11.623], [3.661, 10.243, 6.044], [2.535, 5.817, 9.158], [8.454, 5.859, 7.331], [0.993, 6.205, 12.57], [5.608, 1.663, 7.777], [8.22, 2.671, 10.63], [6.298, 7.531, 7.028], [7.167, 5.331, 17.3], [6.586, 1.601, 24.624], [2.045, 6.683, 18.9], [5.148, 1.6, 23.098], [3.418, 6.888, 17.168], [10.404, 5.095, 23.094], [6.261, 10.349, 22.811], [9.031, 5.094, 24.562], [3.735, 6.855, 22.619], [10.398, 1.599, 23.095], [7.65, 1.639, 20.845], [5.146, 8.601, 23.104], [3.733, 10.353, 22.616], [7.734, 10.348, 24.196], [8.993, 3.34, 22.611], [3.261, 6.733, 20.631], [7.736, 6.847, 24.196], [7.737, 3.344, 24.194], [7.512, 8.314, 17.72], [7.022, 6.456, 19.71], [3.775, 8.605, 24.576], [8.114, 7.105, 16.282], [6.687, 7.381, 15.028], [8.986, 6.85, 22.611], [3.546, 10.435, 20.462], [8.962, 10.405, 20.417], [1.334, 8.6, 24.623], [9.704, 5.118, 20.943], [2.484, 6.85, 24.201], [9.006, 3.22, 20.558], [6.27, 3.348, 22.803], [10.154, 1.605, 20.9], [7.651, 8.792, 20.467], [3.194, 3.305, 20.588], [1.02, 3.347, 22.803], [6.592, 5.096, 24.624], [3.244, 3.431, 17.315], [10.079, 9.771, 18.628], [7.858, 0.429, 18.746], [2.486, 3.347, 24.197], [2.314, 5.07, 21.041], [2.301, 8.568, 20.599], [1.013, 6.849, 22.81], [4.866, 8.614, 20.935], [1.011, 10.35, 22.81], [8.89, 7.03, 20.491], [2.482, 10.351, 24.2], [9.027, 8.6, 24.566], [1.992, 3.735, 18.814], [6.298, 1.725, 19.39], [3.777, 1.6, 24.572], [3.742, 3.346, 22.615], [6.04, 8.419, 19.232], [6.262, 6.85, 22.812], [1.34, 5.097, 24.623], [10.398, 8.6, 23.096], [5.153, 5.097, 23.099], [4.645, 6.812, 19.04], [7.214, 3.824, 19.563], [10.166, 8.638, 20.939], [8.983, 10.35, 22.609], [9.742, 3.689, 18.568], [4.934, 1.567, 20.968], [6.587, 8.599, 24.626], [6.718, 10.494, 16.235], [2.403, 1.535, 20.688], [1.334, 1.603, 24.625], [5.225, 10.469, 18.971], [8.664, 10.116, 17.014], [10.132, 6.883, 18.895], [3.78, 5.098, 24.568], [9.027, 1.594, 24.569], [3.554, 7.224, 15.275], [4.682, 8.61, 17.431], [4.993, 7.922, 13.856], [4.135, 4.337, 13.424], [1.747, 2.597, 16.181], [7.029, 2.512, 17.455], [1.733, 8.285, 17.081], [9.803, 1.036, 16.167], [4.518, 5.059, 17.366], [4.1, 9.863, 15.086], [1.973, 9.112, 15.035], [2.343, 10.164, 18.753], [8.263, 3.818, 17.284], [2.494, 8.287, 13.152], [4.188, 1.616, 16.942], [4.946, 10.401, 16.673], [5.744, 5.078, 19.071], [4.909, 5.06, 20.838], [0.589, 5.324, 18.115], [0.479, 2.045, 15.026], [1.2, 8.74, 18.921], [6.779, 4.203, 14.166], [1.954, 5.282, 16.801], [8.885, 3.317, 15.507], [9.368, 8.593, 15.887], [4.65, 3.239, 19.02]]}, "structure_after_r2SCAN": {"cell_angstrom": [10.5, 10.5, 30.0], "elements": "Si O O Si Si Si Si O O Si Si O Si O O O O O O Si O O Si O O O O Si O Si O Si O O O O O O Si O O O Si O Si O Si Si O Si O Si Si O O Si O O O O O O O Si O Si O O O O O O O O O Hf Hf Hf O O O Hf O Hf O Hf O Hf Hf Hf O O O Hf O O Hf Hf O O Hf Hf O O O Hf O O Hf O O Hf O O O O O Hf Hf O O Hf O O Hf O O Hf Hf O O O O O O O O O O O Hf O O O O O Y O O O O O O O Y O Nb O O Nb Nb O Nb Nb Nb O O O O O", "tags": "00011000001101010111011001100101111101110100111110001101111001001010101012121222221222212211211211212121112211121121212211221222211121121121112211111111111111111111111111", "positions_angstrom": [[0.76, 0.581, 6.067], [4.452, 4.374, 8.233], [8.65, 3.185, 6.956], [4.129, 3.37, 12.122], [8.788, 4.16, 10.534], [4.683, 7.5, 6.766], [5.706, 1.906, 6.16], [0.191, 9.733, 6.774], [2.17, 0.05, 5.415], [8.631, 1.666, 6.367], [6.487, 6.628, 10.845], [4.92, 6.526, 10.285], [9.533, 9.768, 7.916], [9.316, 5.146, 13.51], [4.379, 6.017, 6.154], [10.133, 4.094, 11.448], [1.183, 1.844, 6.992], [1.799, 0.239, 11.095], [6.066, 6.194, 12.538], [8.346, 1.521, 11.739], [5.341, 3.475, 5.895], [5.761, 10.131, 9.467], [5.86, 4.647, 13.043], [3.704, 10.429, 7.67], [3.813, 7.754, 8.122], [4.487, 10.132, 11.72], [7.632, 5.25, 10.947], [9.352, 4.511, 7.56], [2.787, 3.875, 6.256], [0.242, 4.848, 12.723], [4.206, 8.718, 5.776], [8.478, 3.816, 13.976], [10.293, 9.996, 9.343], [10.588, 5.653, 16.582], [8.465, 2.413, 13.135], [7.074, 0.462, 11.702], [7.197, 1.58, 5.617], [6.453, 8.373, 11.523], [3.192, 4.355, 9.296], [5.77, 3.454, 11.903], [8.646, 0.603, 7.609], [3.464, 1.93, 12.372], [1.56, 3.396, 7.204], [2.054, 3.38, 8.749], [3.544, 7.068, 9.589], [1.024, 3.73, 13.631], [1.578, 7.704, 11.927], [3.325, 0.728, 11.278], [2.648, 7.87, 10.678], [7.62, 7.162, 7.915], [9.89, 1.242, 5.374], [4.726, 0.668, 8.7], [5.996, 9.896, 11.06], [1.866, 0.85, 14.393], [8.622, 8.436, 7.912], [0.271, 10.139, 10.882], [7.212, 7.081, 9.451], [3.862, 1.359, 9.87], [3.45, 4.03, 10.843], [9.582, 4.357, 9.156], [0.354, 4.46, 6.925], [0.292, 8.645, 11.524], [4.675, 0.869, 5.44], [4.265, 4.461, 6.609], [9.704, 0.622, 11.637], [3.661, 10.243, 6.044], [2.569, 5.83, 9.243], [8.454, 5.859, 7.331], [1.045, 6.181, 12.277], [5.608, 1.663, 7.777], [8.191, 2.628, 10.572], [6.298, 7.531, 7.028], [8.016, 5.554, 17.212], [7.464, 1.941, 24.473], [2.878, 7.012, 18.792], [6.026, 1.94, 22.948], [4.282, 7.287, 17.058], [11.282, 5.435, 22.943], [7.139, 10.688, 22.661], [9.909, 5.434, 24.412], [4.613, 7.195, 22.468], [11.276, 1.939, 22.945], [8.532, 1.926, 20.58], [6.024, 8.941, 22.953], [4.611, 10.693, 22.465], [8.612, 10.688, 24.046], [9.871, 3.679, 22.46], [4.162, 7.071, 20.471], [8.614, 7.187, 24.046], [8.615, 3.684, 24.044], [8.378, 8.487, 17.589], [7.894, 6.785, 19.576], [4.653, 8.945, 24.425], [9.156, 7.301, 16.228], [7.771, 7.489, 14.917], [9.864, 7.189, 22.461], [4.327, 10.788, 20.318], [9.762, 10.686, 20.293], [2.212, 8.94, 24.473], [10.6, 5.437, 20.788], [3.362, 7.189, 24.05], [9.862, 3.531, 20.408], [7.148, 3.688, 22.652], [10.989, 1.912, 20.762], [8.549, 9.02, 20.481], [4.074, 3.671, 20.439], [1.898, 3.687, 22.652], [7.47, 5.436, 24.473], [4.084, 3.779, 17.118], [10.805, 10.106, 18.525], [8.317, 0.315, 18.725], [3.364, 3.687, 24.047], [3.197, 5.423, 20.903], [3.192, 8.909, 20.446], [1.891, 7.189, 22.66], [5.768, 9.007, 20.784], [1.889, 10.69, 22.659], [9.769, 7.305, 20.334], [3.36, 10.69, 24.049], [9.905, 8.939, 24.416], [2.838, 4.113, 18.649], [7.054, 2.011, 19.249], [4.655, 1.94, 24.422], [4.62, 3.686, 22.464], [6.996, 8.907, 19.117], [7.14, 7.19, 22.662], [2.218, 5.437, 24.473], [11.276, 8.94, 22.945], [6.031, 5.437, 22.949], [5.546, 7.225, 18.876], [8.035, 4.158, 19.457], [11.086, 8.927, 20.74], [9.861, 10.69, 22.459], [10.59, 3.963, 18.447], [5.778, 1.932, 20.849], [7.465, 8.938, 24.476], [7.523, 10.754, 16.028], [3.25, 1.922, 20.578], [2.212, 1.943, 24.474], [5.809, 10.881, 18.774], [9.397, 10.356, 16.928], [10.915, 7.152, 18.64], [4.658, 5.438, 24.418], [9.905, 1.934, 24.418], [4.399, 7.548, 15.131], [5.549, 8.982, 17.209], [6.06, 8.115, 13.928], [4.265, 4.369, 13.455], [2.416, 3.046, 16.101], [7.908, 2.654, 17.448], [2.587, 8.637, 16.999], [10.447, 1.466, 16.277], [5.344, 5.433, 17.226], [4.942, 10.152, 14.861], [2.725, 9.352, 14.9], [2.996, 10.573, 18.677], [9.083, 4.024, 17.196], [2.276, 8.291, 13.223], [4.969, 1.999, 16.64], [5.734, 10.756, 16.431], [6.621, 5.455, 18.9], [5.766, 5.407, 20.672], [1.483, 5.597, 17.962], [1.123, 2.342, 15.048], [1.989, 9.073, 18.84], [6.935, 4.289, 14.199], [2.79, 5.673, 16.644], [9.269, 3.51, 15.362], [10.252, 8.922, 15.832], [5.473, 3.56, 18.824]]}, "run_times": ["melt and quench of 2 cells with the learned potential PET-MAD, 64 runs (170 atoms): 3,307 to 7,091 s each on 4 vCPUs (AMD EPYC, Intel Xeon).", "r²SCAN relaxation, 127 runs (170 atoms): 112 to 1,051 s each on 16 vCPUs (AMD EPYC, Intel Xeon).", "HSE06 single point, 4 runs (170 atoms): 429 to 949 s each on 16 vCPUs (AMD EPYC, Intel Xeon)."]}